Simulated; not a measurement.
{"formula": "C10H7Br5O", "space_group": "P-1", "property": "effective masses", "method": {"name": "r²SCAN+rVV10 without spin–orbit coupling or phonons, as the bare bands' conductivity masses, averaged over each edge's carriers at 300 K", "program": "The DFT code and BoltzTraP2 26.3.1"}, "notes": ["A carrier's mass is the harmonic mean over directions.", "The distance to the next band is the least at one k-point, among the states within 0.1 eV of the edge.", "Values are capped at 50 mₑ. A heavier mass is only rough, and the interpolation's noise can make it far too light.", "Coordinates of k are in the reciprocal axes of the conventional cell.", "The remaining notes are on the crystal's structure and ground state.", "In a crystal of molecules, the gap in r²SCAN+rVV10 was typically 35 to 45% narrower than by G₀W₀ in our tests."], "values": {"electron_mass_mₑ": 5.3, "electron_masses_by_direction_mₑ": {"at 11° from c": 2.6, "at 14° from the normal to the ac plane": 6.7, "at 8° from the normal to the bc plane": 26}, "electron_density_of_states_mass_mₑ": 5.0, "effective_density_of_conduction_states_at_300_K_per_cm3": 2.8e+20, "conduction_bottom_at": "zone-boundary point k = (0, 0.5, −0.5)", "distance_to_the_next_conduction_band_eV": 0.08, "hole_mass_mₑ": 5.5, "hole_masses_by_direction_mₑ": {"at 16° from c": 2.5, "at 23° from the normal to the ac plane": 8.1, "at 2° from the normal to the bc plane": "over 50"}, "hole_density_of_states_mass_mₑ": 7.3, "effective_density_of_valence_states_at_300_K_per_cm3": 5e+20, "valence_top_at": "zone-boundary point k = (0, 0.5, 0)", "distance_to_the_next_valence_band_eV": 0.09}, "structure": {"cell": {"a": 8.777, "b": 8.824, "c": 9.39, "alpha": 100.26, "beta": 110.13, "gamma": 100.23}, "sites": [["C", "2i", 0.0506, 0.0876, 0.2995], ["C", "2i", 0.0516, 0.2251, 0.6914], ["C", "2i", 0.1112, 0.8339, 0.3185], ["C", "2i", 0.1299, 0.2465, 0.2878], ["C", "2i", 0.1113, 0.9717, 0.7112], ["C", "2i", 0.1614, 0.9901, 0.3133], ["C", "2i", 0.1649, 0.1292, 0.7078], ["C", "2i", 0.3159, 0.249, 0.3538], ["C", "2i", 0.3235, 0.0762, 0.3107], ["C", "2i", 0.439, 0.258, 0.8813], ["H", "2i", 0.0999, 0.3487, 0.3452], ["H", "2i", 0.3225, 0.0417, 0.1921], ["H", "2i", 0.3619, 0.2936, 0.4812], ["H", "2i", 0.4351, 0.0539, 0.3921], ["H", "2i", 0.4381, 0.6989, 0.1211], ["H", "2i", 0.3996, 0.356, 0.935], ["H", "2i", 0.4428, 0.1675, 0.9473], ["O", "2i", 0.3239, 0.189, 0.7198], ["Br", "2i", 0.0434, 0.2482, 0.0625], ["Br", "2i", 0.1283, 0.4372, 0.6886], ["Br", "2i", 0.2591, 0.7016, 0.3265], ["Br", "2i", 0.2642, 0.8434, 0.7336], ["Br", "2i", 0.4634, 0.3948, 0.2942]], "relaxed_in": "r²SCAN+rVV10", "starting_structure": "a measured one from the Crystallography Open Database"}, "ground_state": {"method": "r²SCAN+rVV10", "program": "dft", "energy_above_hull_meV_per_atom": 225, "magnetic_order": "none"}, "notes_on_the_results": {"notes": ["Holes, whose edge lies at the zone-boundary point k = (0, 0.5, 0): 2.47 mₑ at 16° from c, 8.11 at 23° from the normal to the ac plane and 68 at 2° from the normal to the bc plane, with a harmonic mean of 5.52. Their density-of-states mass, with all bands and valleys, is 7.30 mₑ. At the edge's own wavevector, the next band lies 0.18 eV lower. Among the states within 0.1 eV of the edge, that vertical distance falls to about 0.09 eV."], "on_the_method": {"known_error": "We have no test on crystals of molecules or on bands as narrow as its electrons' and holes', whose masses depend strongly on the functional, and whose real carriers often hop as small polarons."}}, "run_times": {"this_property": ["r²SCAN+rVV10 single point with band energies, 6 runs (46 atoms, 18 k-points): from 9 s (bands at 14 k-points) to 62 s (bands at 320 k-points) on 16 vCPUs (AMD EPYC), summing to 3.1 min.", "BoltzTraP2, band interpolation and Boltzmann transport (46 atoms, 8 bands, 317 irreducible k-points): 5 s on 4 vCPUs (Intel Xeon).", "Together these used 50 vCPU-minutes."]}}